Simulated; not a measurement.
{"property": "core-level binding energies and their shifts (XPS)", "surface": "bare Ru(0001)", "species": "Ti(OiPr)4 (tetraisopropoxotitanium), adsorbed whole. 3 of its O are each bonded to 1 Ru of the surface; 1 of its H is bonded to 1 Ru of the surface.", "structure_from": "r²SCAN+rVV10 in our DFT code relaxed it, after a search with a learned potential. It's the lowest structure found in which the adsorbate stays whole, and its reactions, which may lead lower, weren't searched for. In that functional it lies at -3.31 eV from the clean slab and the free adsorbate.", "series": ["Core levels after adsorption of compounds of Ti on bare Ru(0001), changing the ligands", "Core levels after adsorption of Ti(OiPr)4 on the close-packed faces of bare metals, changing the metal", "Core levels after adsorption of Ti(OiPr)4 on the metals, nitrides and oxides that meet in selective deposition, changing the surface", "Core levels after adsorption of Ti(OiPr)4 on Ru(0001), changing how the surface is ended"], "slab": "The slab was cut from the bulk crystal, with 4 atomic layers. The lowest 2 are held at the bulk's places. Its pattern was then repeated in a wider cell. Here its cell has 100 Ru, Ti, 12 C, 4 O and 28 H in all, on 1.57 nm², which makes 0.63 of the added species per nm².", "definition": "A binding energy is the energy that takes one electron out of that atom's core shell, with the other electrons relaxed and the nuclei held, as in the main line of an X-ray photoelectron spectrum (XPS). It counts from the Fermi level. For a shift from a gas, the clean face's work function is added. A shift is this line less the other, so that a positive one is a higher binding energy. Its initial-state part is the change in the depth of the shell's Kohn–Sham level without a hole, and its final-state part is the rest, which is negative where the hole is better screened. Satellites, multiplets and vibrations are left out.", "method": "Plane-wave PAW DFT in VASP 6.6.1, in r²SCAN, RPBE and PBEsol, all on that one structure, with a cutoff of 450 eV, real-space projectors, Gaussian smearing of 0.15 eV, a shifted 3×3 mesh, and the Coulomb kernel cut off across the vacuum. The PAW files are Ru, Ti_sv, C, O and H. Each energy is the difference of two self-consistent total energies, with and without the hole (ΔSCF). The hole is spherical and has no spin, and the rest of the core is frozen. The runs have no spin. The electron goes to the Fermi level. Our own classical correction, for a charge and its mirror image with the calculated dipole, takes out the repulsion of the hole's periodic images. Charges are Bader's, from critic2, and count the hole's own. They're only a rough guide to a shift, since a hole makes its atom's basin swell, and the border between two atoms of one element moves easily. So a species' gain of Bader electrons overstates what the hole draws from the slab, most of all where its atom is bonded to the surface. A bond here is a distance within about 0.4 Å of the sum of two covalent radii.", "scale": "The calculation gives only differences, so each functional is made to match one measured line of each element, which no shift depends on: Ti 2p3/2 at 453.8 eV from the Fermi level in titanium (as given by the X-Ray Data Booklet); O 1s at 539.9 eV in H2O gas (as given by Ozaki et al., 2016); C 1s at 290.84 eV in CH4 gas (as given by Wang and Chong, 2025); Ru 3d5/2 at 280 eV from the Fermi level in ruthenium (as given by the X-Ray Data Booklet).", "known_errors": "Our lab check was on faces of metals, clean and with atoms or small molecules. r²SCAN missed 19 measured shifts of the substrate's own top atoms by 0.07 eV on average, or 20% of their mean size (RPBE by 0.06 eV and PBEsol by 0.06 eV), and by 0.1 at most, and had the right sign in 15 of the 15 of 0.2 eV or more. It missed 34 binding energies by 0.20 eV on average, or 0.05% (RPBE by 0.26 eV and PBEsol by 0.27 eV), and by 0.7 at most. In a change of those from one species or surface to another it missed by 0.29 eV, or 23% of the changes' mean size. That met our own marks. It had no case like this one, with such a species on this sort of substrate, so these values' errors may be larger. A transition metal's own line in a compound is less sure: r²SCAN missed 6 measured shifts of Ti, Cr, Fe and Co between gases by 0.45 eV on average, or 18% (HSE06 by 0.30 eV). The scale of Ti is set in a metallic crystal, and carries over to other materials less well. On such scales r²SCAN's binding energies of gases were off from measurements by -0.1 to +0.1 eV for Sn, -1.2 to -0.3 eV for Ti, -1.1 to -0.3 eV for Cr, +0.3 to +0.4 eV for Fe and +0.2 to +0.9 eV for Co (at most 0.3%), and no other element was tested. A distance between such a line and another element's has that error too, and shifts between like compounds should be surer. On the molecules by which we chose the PAW files, r²SCAN's shifts differed on average from those of all-electron PySCF, whose whole core relaxes, by 0.09 eV for Ti (3%; 3 molecules; 0.10 eV in the final-state part alone), 0.03 eV for O (2%; 8 molecules; 0.05 eV in the final-state part alone), 0.05 eV for C (1%; 10 molecules; 0.03 eV in the final-state part alone) and 0.34 eV for Ru (5%; 3 molecules; 0.07 eV in the final-state part alone). In tests on Al, Cu or Ru, a line moved by 0.02 eV on average and 0.07 at most with the holes twice as far apart, at the same coverage (6 holes, in PBEsol); by 0.01 eV on average and 0.02 at most with a finer k-mesh (6 holes, in PBEsol); by 0.04 eV on average and 0.14 at most with a cutoff of 600 eV and exact projectors (6 holes, in r²SCAN). At the top of a tall species the holes' distance moved one by 0.11 eV. No thicker slab of a metal was tested. No shift of a surface species from a free molecule was checked against measurements, and such a one also has the error of the face's vacuum level. The lines are for this coverage, and include the field of the species in the other cells. In three PBEsol tests outside metals, a quarter of the coverage moved a line by 0.14 to 0.37 eV, or 14 to 27% of the species' change to the vacuum level. A line also depends on its structure: bonds 0.02 Å shorter moved one molecule's Hf 4f by 0.22 eV.", "substrate": {"about": "Its own lines are of a hole in a supercell of 96 atoms of the bulk crystal, at the slab's calculated lattice. The scales' crystals have lattices of their own, so even a pure metal's line can differ a little from the one that sets its scale.", "binding_energy_eV": {"Ru 3d5/2": {"r²SCAN": 279.99, "RPBE": 280.0, "PBEsol": 279.99}}, "clean_face's_work_function_eV": {"r²SCAN": 5.05, "RPBE": 4.87, "PBEsol": 5.17}, "work_function_with_the_species_in_r²SCAN_eV": 3.4}, "lines": [{"line": "Ti 2p3/2", "atom": "Ti1", "which_is": "Ti in Ti(OiPr)4, bonded to 4 O", "atoms_like_it_with_itself": 1, "bond_lengths_ang": {"O": [1.81, 1.88, 1.88, 1.88]}, "height_over_the_clean_face's_outermost_heavy_atom_ang": 2.5, "doubt": "So cases with and without spin compare poorly.", "binding_energy_eV": {"RPBE": 455.82, "PBEsol": 455.79}, "shifts": [{"from": "free Ti(OiPr)4's Ti bonded to 4 O", "eV": {"PBEsol": -1.01}, "initial-state_part_in_r²SCAN_eV": 2.1, "final-state_part_in_r²SCAN_eV": -3.41}], "in_r²SCAN": {"bader_charge_without_and_with_the_hole_e": [2.12, 1.77], "species'_gain_of_bader_electrons_with_the_hole": 1.13, "correction_for_the_hole's_images_already_included_eV": 0.0}}, {"line": "O 1s", "atom": "O2", "which_is": "O in Ti(OiPr)4, bonded to C and Ti, and to Ru of the surface", "atoms_like_it_with_itself": 3, "bond_lengths_ang": {"C": [1.43], "Ti": [1.88], "surface Ru": [2.14]}, "height_over_the_clean_face's_outermost_heavy_atom_ang": 2.2, "binding_energy_eV": {"r²SCAN": 531.63, "RPBE": 531.58, "PBEsol": 531.73}, "shifts": [{"from": "free Ti(OiPr)4's O bonded to C and Ti", "eV": {"r²SCAN": 0.35, "RPBE": 0.27, "PBEsol": 0.47}, "initial-state_part_in_r²SCAN_eV": 2.64, "final-state_part_in_r²SCAN_eV": -2.29}], "in_r²SCAN": {"bader_charge_without_and_with_the_hole_e": [-1.15, -0.73], "species'_gain_of_bader_electrons_with_the_hole": 0.59, "correction_for_the_hole's_images_already_included_eV": -0.01}}, {"line": "C 1s", "atom": "C3", "which_is": "C in Ti(OiPr)4, bonded to H, O and 2 C", "atoms_like_it_with_itself": 4, "bond_lengths_ang": {"H": [1.12], "O": [1.43], "C": [1.51, 1.51]}, "height_over_the_clean_face's_outermost_heavy_atom_ang": 2.8, "binding_energy_eV": {"r²SCAN": 286.18, "RPBE": 286.1, "PBEsol": 286.11}, "shifts": [{"from": "free Ti(OiPr)4's C bonded to H, O and 2 C", "eV": {"r²SCAN": -0.52, "RPBE": -0.66, "PBEsol": -0.5}, "initial-state_part_in_r²SCAN_eV": 1.96, "final-state_part_in_r²SCAN_eV": -2.48}], "in_r²SCAN": {"bader_charge_without_and_with_the_hole_e": [0.5, -0.57], "species'_gain_of_bader_electrons_with_the_hole": 0.56, "correction_for_the_hole's_images_already_included_eV": -0.01}}, {"line": "O 1s", "atom": "O4", "which_is": "O in Ti(OiPr)4, bonded to C and Ti", "atoms_like_it_with_itself": 1, "bond_lengths_ang": {"C": [1.41], "Ti": [1.81]}, "height_over_the_clean_face's_outermost_heavy_atom_ang": 4.3, "doubt": "The hole draws much of an electron from the slab, although it lies over 4 Å above the surface. That state may be weak in a spectrum, whose main line would then lie higher.", "binding_energy_eV": {"r²SCAN": 531.34, "RPBE": 531.25, "PBEsol": 531.4}, "shifts": [{"from": "free Ti(OiPr)4's O bonded to C and Ti", "eV": {"r²SCAN": 0.07, "RPBE": -0.06, "PBEsol": 0.15}, "initial-state_part_in_r²SCAN_eV": 2.03, "final-state_part_in_r²SCAN_eV": -1.96}], "in_r²SCAN": {"bader_charge_without_and_with_the_hole_e": [-1.15, -0.71], "species'_gain_of_bader_electrons_with_the_hole": 0.71, "correction_for_the_hole's_images_already_included_eV": -0.07}}, {"line": "C 1s", "atom": "C5", "which_is": "C in Ti(OiPr)4, bonded to 3 H and C", "atoms_like_it_with_itself": 8, "bond_lengths_ang": {"H": [1.09, 1.09, 1.1], "C": [1.51]}, "height_over_the_clean_face's_outermost_heavy_atom_ang": 3.7, "binding_energy_eV": {"r²SCAN": 284.95, "RPBE": 284.95, "PBEsol": 284.84}, "shifts": [{"from": "free Ti(OiPr)4's C bonded to 3 H and C", "eV": {"r²SCAN": -0.15, "RPBE": -0.27, "PBEsol": -0.15}, "initial-state_part_in_r²SCAN_eV": 1.64, "final-state_part_in_r²SCAN_eV": -1.79}], "in_r²SCAN": {"bader_charge_without_and_with_the_hole_e": [0.05, -1.12], "species'_gain_of_bader_electrons_with_the_hole": 0.48, "range_of_the_like_atoms'_initial-state_shifts_from_this_one_eV": [-0.07, 0.23], "correction_for_the_hole's_images_already_included_eV": -0.04}}, {"line": "Ru 3d5/2", "atom": "Ru6", "which_is": "surface Ru bonded to 9 Ru, and to O of the species", "atoms_like_it_with_itself": 3, "bond_lengths_ang": {"Ru": "2.61 to 2.82", "species O": [2.14]}, "height_over_the_clean_face's_outermost_heavy_atom_ang": 0.1, "binding_energy_eV": {"r²SCAN": 279.82, "RPBE": 279.82, "PBEsol": 279.85}, "shifts": [{"from": "the substrate's own line", "eV": {"r²SCAN": -0.18, "RPBE": -0.17, "PBEsol": -0.14}, "initial-state_part_in_r²SCAN_eV": -0.13, "final-state_part_in_r²SCAN_eV": -0.05}], "in_r²SCAN": {"bader_charge_without_and_with_the_hole_e": [0.06, -0.21], "correction_for_the_hole's_images_already_included_eV": 0.0}}, {"line": "Ru 3d5/2", "atom": "Ru7", "which_is": "surface Ru bonded to H and 9 Ru", "atoms_like_it_with_itself": 1, "bond_lengths_ang": {"H": [2.05], "Ru": "2.55 to 2.75"}, "height_over_the_clean_face's_outermost_heavy_atom_ang": 0.0, "binding_energy_eV": {"r²SCAN": 279.63, "RPBE": 279.64, "PBEsol": 279.66}, "shifts": [{"from": "the substrate's own line", "eV": {"r²SCAN": -0.36, "RPBE": -0.36, "PBEsol": -0.33}, "initial-state_part_in_r²SCAN_eV": -0.3, "final-state_part_in_r²SCAN_eV": -0.06}], "in_r²SCAN": {"bader_charge_without_and_with_the_hole_e": [-0.04, -0.31], "correction_for_the_hole's_images_already_included_eV": 0.0}}], "agreement_of_the_functionals": {"shifts_whose_sign_they_agree_on": 6, "shifts_whose_sign_they_disagree_on": 0, "other_shifts_within_0.1_eV_of_zero_in_one_or_more": 1, "their_mean_span": "0.15 eV, or 35% of the shifts' mean size"}, "clean_face's_top_atoms'_binding_energies_in_r²SCAN_eV": ["Ru bonded to 9 Ru, 0.0 Å deep: 279.65", "Ru bonded to 12 Ru, 2.0 Å deep: 280.16"], "structure": {"about": "In Å, with z along the outward normal. The atoms with lines are numbered, and the rest of the species and the slab's nearest atoms follow.", "cell_ang": [[13.485, 0.0, 0.0], [-6.743, 11.678, 0.0], [0.0, 0.0, 24.0]], "atoms": ["Ti1 0.00 0.00 0.00", "O2 -1.69 -0.76 -0.31", "C3 -2.96 -0.80 0.35", "O4 0.02 0.02 1.81", "C5 1.26 -3.00 1.18", "Ru6 1.38 -0.83 -2.43", "Ru7 2.67 -3.14 -2.52", "C -3.04 -2.04 1.20", "C -3.24 0.52 1.04", "H -2.91 -2.93 0.57", "H -2.25 -2.03 1.95", "H -4.01 -2.10 1.70", "H -3.74 -0.91 -0.45", "H -2.50 0.72 1.82", "H -3.21 1.34 0.31", "H -4.24 0.51 1.48", "C 3.42 -1.63 1.02", "C 2.20 -2.17 0.33", "O 1.50 -1.10 -0.31", "H 4.06 -1.10 0.30", "H 3.14 -0.94 1.82", "H 4.01 -2.45 1.44", "H 2.56 -2.86 -0.49", "H 0.42 -3.36 0.57", "H 1.79 -3.87 1.57", "H 0.87 -2.40 2.01", "C 1.45 0.05 3.76", "C 0.05 0.29 3.20", "C -0.97 -0.55 3.94", "H 1.49 0.35 4.80", "H 1.70 -1.01 3.70", "H 2.20 0.61 3.21", "H -0.20 1.35 3.33", "H -0.75 -1.62 3.81", "H -1.98 -0.37 3.59", "H -0.93 -0.33 5.01", "C 1.80 2.82 1.19", "C 0.57 3.05 0.34", "C -0.60 3.67 1.06", "O 0.15 1.85 -0.31", "H 2.21 3.78 1.52", "H 2.57 2.30 0.62", "H 1.55 2.23 2.08", "H 0.87 3.77 -0.47", "H -0.32 4.63 1.50", "H -1.43 3.84 0.36", "H -0.95 3.01 1.86", "Ru -4.11 -0.78 -2.52", "Ru 1.33 3.92 -2.52", "Ru -1.44 -0.80 -2.44", "Ru -0.03 1.62 -2.43", "Ru 2.66 -4.68 -4.55", "Ru 4.01 -2.34 -4.57", "Ru 1.31 -2.33 -4.56", "Ru 2.65 0.00 -4.55", "Ru -0.03 0.00 -4.53", "Ru 4.05 -0.77 -2.52", "Ru 4.02 -5.46 -2.50", "Ru 1.31 -5.46 -2.51", "Ru 5.37 -3.12 -2.51", "Ru -0.05 -3.17 -2.52", "Ru 2.72 1.57 -2.51", "Ru 3.97 -10.08 -2.52", "Ru 5.32 -7.76 -2.52", "Ru -2.74 -3.16 -2.52", "Ru 6.71 -5.44 -2.51", "Ru 8.05 -3.12 -2.50"]}, "run_times": ["the ground state of a slab in VASP, in PBEsol and then RPBE and then r²SCAN (145 atoms): 6,833 s on 16 vCPUs (AMD EPYC).", "a core hole of a slab in VASP, in PBEsol and then RPBE and then r²SCAN, 7 runs (145 atoms): 3,698 to 8,844 s each on 16 vCPUs (AMD EPYC, Intel Xeon)."]}